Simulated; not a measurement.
{"material": "amorphous Sb₂₄Si₁₃Te₆₃", "family": "selector and phase-change alloys", "design": {"base": "Te", "second": "Sb", "second_percent": 24, "third": "Si", "third_percent": 13, "fourth": null, "fourth_percent": 0}, "nominal_atomic_percent": {"Sb": 24.0, "Si": 13.0, "Te": 63.0}, "method": "One cell of this glass, which learned potentials quenched from the melt and DFT then relaxed. One cell's values scatter about the glass's. The melts were cooled under a load, which was chosen to bring six trial glasses near their measured densities. So fast a quench leaves more disorder than a real glass has, and the composition may really crystallise or unmix. VASP then calculated the cells in r²SCAN+rVV10 at one k-point, without spin. A cell counts as relaxed if no force is over 0.15 eV/Å. A learned potential proposes how the ions follow a strain or a field, and directions in which it slides are pinned. That can leave one cell's modulus a fifth too high. The moduli are Voigt's averages, an upper bound. Neighbours are counted within 0.4 Å of the sum of their covalent radii but not across four-membered rings, and their means are over the atoms. The mean bond length averages each kind of bond's median. The formation energy is from the elements' crystals and molecules, whose runs had their own cutoff and k-meshes, with no correction. The electrons' responses are plain r²SCAN's. The spectrum is of independent electrons on a finer mesh, with the empty bands raised by HSE06's shift. Tauc's line is fitted where α is 100,000 to 400,000 per cm. The index is at 1550 nm, from that spectrum alone. The index leaves out the defects' absorption, below the Tauc gap or under 0.25 eV in r²SCAN. A nearly gapless cell's index can be a fifth from the others'.", "check_against_measurements": {"summary": "Against measurements on chalcogenide films and glasses, this method's mean error, and its root-mean-square error in a change, were: density 3% low and 4% (32 cases, and 1 with no value); Young's modulus 14% low and 20% (32 cases); index 7% high and 11% (18 cases); dielectric constant κ 4% high and 24% (8 cases, and 2 with no value); Tauc gap 22% low and 29% (27 cases). Over amorphous materials of all sorts, they were 1% high and 2% for 50 bond lengths, and 1% high and 13% for 53 coordination numbers. Between like materials the Tauc gap did no better than predicting no change. There were too few cases to judge dielectric constant κ. No formation energy or thermal conductivity was compared.", "properties": {"density": {"bar": "met", "least_change_taken_as_resolved": "10%"}, "Young's modulus": {"bar": "missed, with an error in a change of 20%, against a bar of 13% and 44% for predicting no change", "least_change_taken_as_resolved": "22%"}, "refractive index": {"bar": "missed, with an error in a change of 11%, against a bar of 3.5% and 22% for predicting no change", "least_change_taken_as_resolved": "13%"}, "mean bond length": {"bar": "missed, with an error in a change of 2.7% among films, against a bar of 2% and 22% for predicting no change", "least_change_taken_as_resolved": "4%"}, "mean coordination number": {"bar": "missed, with an error in a change of 13% (15% among films), against a bar of 10% and 69% for predicting no change", "least_change_taken_as_resolved": "17%"}}, "failed": {"Tauc gap, between like materials": "an error in a change of 29%, against a bar of 9% and 24% for predicting no change"}}, "atoms_in_the_cell": {"Sb": 24, "Si": 13, "Te": 63}, "density_g_per_cm3": 5.247, "youngs_modulus_gpa": 18.28, "mean_coordination": 2.56, "mean_bond_length_angstrom": 2.731, "formation_energy_ev_per_atom": 0.001, "bulk_modulus_gpa": 14.489, "shear_modulus_gpa": 7.087, "failures": [], "structure_from_the_learned_potential": {"cubic_cell_side_angstrom": 15.115, "positions_angstrom": {"Sb": [[5.248, 0.428, 3.767], [10.569, 13.146, 4.322], [11.922, 4.142, 10.758], [4.992, 11.63, 3.207], [3.277, 6.187, 0.086], [12.528, 1.371, 4.976], [6.921, 7.627, 1.912], [1.513, 9.157, 1.628], [3.391, 6.718, 6.218], [9.622, 0.174, 13.202], [6.508, 1.038, 11.019], [14.156, 1.649, 9.088], [10.924, 7.136, 14.877], [13.028, 5.505, 6.806], [0.956, 14.492, 4.654], [8.968, 7.077, 6.54], [11.349, 3.279, 14.73], [2.442, 12.141, 10.659], [0.209, 2.874, 2.116], [1.008, 8.09, 11.774], [7.206, 3.776, 14.571], [5.334, 5.133, 10.573], [6.828, 10.864, 8.399], [6.587, 11.871, 14.568]], "Si": [[0.012, 4.674, 13.558], [6.764, 3.689, 7.545], [9.868, 10.223, 10.798], [9.765, 9.02, 3.558], [10.32, 15.051, 7.929], [13.551, 11.303, 11.604], [3.862, 8.805, 9.389], [8.733, 0.218, 6.254], [3.366, 12.798, 1.525], [0.31, 7.843, 4.933], [4.631, 3.905, 2.672], [10.184, 12.47, 11.237], [15.072, 2.403, 12.997]], "Te": [[2.426, 9.2, 5.042], [6.892, 2.953, 2.242], [6.136, 8.087, 8.604], [4.181, 13.443, 5.338], [14.988, 5.41, 0.845], [3.56, 10.959, 8.177], [13.208, 5.976, 12.588], [12.713, 3.49, 3.041], [9.399, 6.801, 12.545], [2.208, 5.452, 12.532], [12.841, 1.717, 12.03], [11.247, 2.263, 8.202], [7.142, 13.023, 2.013], [0.871, 13.788, 8.769], [0.118, 10.482, 9.91], [10.968, 6.328, 8.526], [6.027, 6.337, 14.19], [6.477, 11.683, 11.092], [7.933, 4.488, 9.641], [4.924, 2.943, 12.343], [14.174, 8.592, 2.887], [12.02, 13.607, 6.768], [3.739, 2.719, 4.696], [6.817, 15.109, 13.648], [10.077, 12.541, 13.745], [3.645, 9.18, 11.9], [8.78, 13.952, 9.699], [1.493, 1.983, 11.028], [9.507, 4.998, 1.077], [4.422, 6.402, 3.04], [11.39, 10.46, 4.743], [13.907, 8.158, 6.912], [9.677, 1.371, 4.26], [2.151, 7.088, 8.8], [11.994, 9.31, 11.854], [5.219, 9.514, 0.626], [8.013, 13.015, 5.589], [0.31, 1.684, 6.32], [3.277, 0.185, 1.751], [9.446, 9.338, 1.036], [1.065, 11.949, 2.145], [4.312, 4.009, 8.142], [14.663, 12.048, 13.714], [8.016, 9.265, 12.22], [4.738, 14.158, 9.849], [9.655, 10.085, 8.33], [12.436, 13.216, 10.433], [7.395, 9.152, 4.42], [0.495, 12.32, 6.402], [15.081, 0.993, 15.081], [9.568, 3.356, 12.46], [10.362, 0.889, 0.68], [6.603, 1.179, 7.206], [14.578, 4.453, 9.043], [1.109, 5.425, 5.04], [3.304, 3.423, 0.572], [10.64, 6.742, 4.244], [15.013, 8.645, 14.359], [0.748, 14.141, 12.31], [7.696, 4.739, 5.504], [3.804, 12.352, 14.209], [2.903, 0.525, 8.128], [13.594, 14.561, 3.169]]}}, "structure_relaxed_by_dft": {"cubic_cell_side_angstrom": 15.304, "positions_angstrom": {"Sb": [[5.349, 0.378, 3.789], [10.751, 13.333, 4.393], [12.082, 4.178, 10.96], [4.983, 11.782, 3.324], [3.365, 6.22, 0.06], [12.706, 1.533, 5.028], [7.024, 7.669, 1.923], [1.476, 9.331, 1.592], [3.502, 6.825, 6.353], [9.723, 0.099, 13.382], [6.632, 1.06, 11.067], [14.418, 1.7, 9.245], [11.072, 7.255, 15.203], [13.246, 5.524, 6.868], [0.92, 14.875, 4.776], [9.036, 7.086, 6.528], [11.454, 3.251, 14.932], [2.374, 12.358, 10.844], [0.242, 2.97, 2.154], [0.957, 8.199, 12.014], [7.35, 3.816, 14.598], [5.336, 5.202, 10.615], [6.901, 10.951, 8.484], [6.559, 11.814, 14.859]], "Si": [[15.299, 4.746, 13.773], [6.838, 3.726, 7.577], [10.005, 10.336, 10.905], [9.851, 9.166, 3.601], [10.477, 15.206, 8.072], [13.704, 11.489, 11.739], [3.857, 8.989, 9.498], [8.923, 0.282, 6.364], [3.339, 12.939, 1.61], [0.382, 7.932, 5.038], [4.778, 3.866, 2.599], [10.283, 12.596, 11.352], [15.29, 2.461, 13.209]], "Te": [[2.511, 9.267, 5.119], [6.978, 2.805, 2.054], [6.14, 8.205, 8.784], [4.3, 13.628, 5.411], [15.266, 5.512, 0.878], [3.554, 11.158, 8.308], [13.29, 5.985, 12.872], [12.913, 3.608, 3.036], [9.616, 6.971, 12.816], [2.156, 5.533, 12.67], [13.088, 1.764, 12.135], [11.435, 2.208, 8.435], [7.157, 13.099, 2.026], [0.956, 14.06, 8.837], [0.125, 10.702, 10.046], [11.009, 6.156, 8.437], [6.132, 6.394, 14.375], [6.565, 11.712, 11.165], [7.953, 4.559, 9.684], [5.058, 3.01, 12.442], [14.421, 8.672, 2.991], [12.203, 13.823, 6.842], [3.895, 2.736, 4.667], [6.898, 15.28, 13.685], [10.123, 12.655, 13.885], [3.582, 9.344, 12.036], [8.879, 14.065, 9.788], [1.561, 2.028, 11.297], [9.651, 5.033, 1.069], [4.559, 6.369, 3.004], [11.47, 10.607, 4.806], [14.064, 8.203, 6.971], [9.879, 1.476, 4.366], [2.203, 7.214, 8.879], [12.175, 9.445, 11.919], [5.211, 9.553, 0.784], [8.229, 13.26, 5.665], [0.408, 1.811, 6.489], [3.298, 0.141, 1.829], [9.547, 9.45, 1.069], [1.011, 12.074, 2.184], [4.371, 4.013, 8.19], [14.814, 12.199, 13.866], [8.117, 9.347, 12.286], [4.838, 14.376, 10.0], [9.716, 10.155, 8.43], [12.539, 13.419, 10.619], [7.471, 9.244, 4.438], [0.564, 12.609, 6.463], [15.154, 1.098, 0.026], [9.752, 3.359, 12.631], [10.321, 0.897, 0.701], [6.744, 1.209, 7.265], [14.753, 4.53, 9.181], [1.213, 5.528, 5.17], [3.355, 3.456, 0.522], [10.746, 6.879, 4.274], [15.135, 8.753, 14.572], [0.622, 14.354, 12.422], [7.719, 4.764, 5.501], [3.783, 12.401, 14.488], [3.024, 0.592, 8.315], [13.831, 14.947, 3.216]]}}, "run_times": ["melt and quench on a learned NEP in LAMMPS, and an anneal on PET-MAD-S 1.6, 6 runs (100 atoms): 1,129 to 1,347 s each on 4 vCPUs (AMD EPYC).", "r²SCAN+rVV10 relaxation in VASP, 6 runs (100 atoms): 688 to 3,486 s each on 16 vCPUs (AMD EPYC, Intel Xeon).", "r²SCAN response to a field in VASP, 2 runs (100 atoms): 1,478 to 5,307 s each on 16 vCPUs (Intel Xeon).", "r²SCAN+rVV10 force constants in VASP, 2 runs (100 atoms): 516 to 671 s each on 16 vCPUs (Intel Xeon).", "r²SCAN+rVV10 elastic constants in VASP, 6 runs (100 atoms): 893 to 1,357 s each on 16 vCPUs (AMD EPYC, Intel Xeon).", "HSE06 levels in VASP, 4 runs (100 atoms): 194 to 293 s each on 16 vCPUs (AMD EPYC, Intel Xeon).", "r²SCAN optical spectrum in VASP, 4 runs (100 atoms): 605 to 1,374 s each on 16 vCPUs (AMD EPYC).", "r²SCAN response to a field in VASP, with no result, 2 runs: 8,704 to 9,411 s each on 16 vCPUs (AMD EPYC)."]}